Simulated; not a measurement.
{"formula": "Ti2Ni5Cu", "space_group": "I4/mmm", "property": "electric field gradients and quadrupole couplings", "method": {"name": "r²SCAN", "program": "our DFT code", "known_error": "In our tests on 74 crystals, 83 quadrupole couplings of various elements lay typically 10% from the measured ones, and within 25% four times in five, though small ones can be far off."}, "notes": ["The gradients are for atoms at rest. Vzz is the tensor's principal value of largest size. A coupling is the size of eQVzz/h, for the isotope's tabulated quadrupole moment Q (Stone, IAEA, INDC(NDS)-0833, 2021). A site's number counts its element's sites in the structure's order."], "caution": "Some of these results are doubtful; see the notes after them.", "values": {"sites": {"Ti": {"Vzz_1e21_V_per_m2": -0.47, "asymmetry": 0.94, "isotope": "49Ti", "quadrupole_coupling_size_MHz": 2.81, "highest_NQR_line_MHz": 0.545}, "Ni1": {"Vzz_1e21_V_per_m2": -2.43, "asymmetry": 0.0, "isotope": "61Ni", "quadrupole_coupling_size_MHz": 9.52, "highest_NQR_line_MHz": 4.76}, "Ni2": {"Vzz_1e21_V_per_m2": -2.56, "asymmetry": 0.2, "isotope": "61Ni", "quadrupole_coupling_size_MHz": 10.0, "highest_NQR_line_MHz": 5.04}, "Cu": {"Vzz_1e21_V_per_m2": -1.72, "asymmetry": 0.0, "Vzz_axis": "along c", "isotope": "63Cu", "quadrupole_coupling_size_MHz": 9.15, "highest_NQR_line_MHz": 4.57}}}, "structure": {"cell": {"a": 5.161, "c": 6.989}, "sites": [["Ti", "4c", 0, 0.5, 0], ["Ni", "2a", 0, 0, 0], ["Ni", "8f", 0.25, 0.25, 0.25], ["Cu", "2b", 0, 0, 0.5]], "relaxed_in": "r²SCAN", "starting_structure": "a calculated one from the Alexandria database"}, "ground_state": {"method": "r²SCAN", "program": "our DFT code", "energy_above_hull_meV_per_atom": 95, "magnetic_order": "none"}, "notes_on_the_results": {"notes": ["By Löwdin's projections, Cu's d orbitals hold 9.67 electrons, and dxy + dx²−y² − (dxz + dyz)/2 − dz² is −0.03, with z along the axis of Vzz. These counts move charge from anions to cations, so they compare only between sites with like neighbours, and to about 0.03 electron. A positive imbalance makes Vzz more positive, but uneven p orbitals, which aren't counted, often outweigh it.", "The gradient at Ni1 and Ni2 is less sure than the known error says. In our repeats of gradients over 0.3 × 10²¹ V/m² that passed our other checks, our DFT code's and VASP's sizes differed by over a quarter at 17 of 48 sites of Ni and 12 of 44 of Ir, against 4% of all others.", "At Ti, Ni1 and Ni2, a coarser mesh of k-points may change the gradient by up to a quarter, or by 0.04 × 10²¹ V/m² where it is small.", "Where the asymmetry is near 1, Vzz's sign and axis say little."]}, "run_times": {"this_property": ["Our DFT code, r²SCAN single point with electric field gradients (8 atoms, 16×16×16 k-mesh): 17 s on 16 vCPUs (AMD EPYC).", "Our DFT code, r²SCAN single point with electric field gradients (8 atoms, 2,000 k-points): 30 s on 4 vCPUs (AMD EPYC).", "Our DFT code, r²SCAN single point (8 atoms, 10×10×10 k-mesh): 23 s on 4 vCPUs (AMD EPYC).", "Together these used 8.1 vCPU-minutes."]}}